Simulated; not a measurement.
{"formula": "Mg6AuGa", "space_group": "I4/mmm", "property": "orbital make-up of the electronic states", "method": {"name": "r²SCAN, with Löwdin's projections of the states", "program": "our DFT code", "known_error": "In our tests on 61 crystals, our DFT code and VASP agreed within 0.05 eV on a centre and 1 point on a share nine times in ten, but another choice of orbitals often changes a share by 10 to 60% of itself, and typically moves a centre by 0.1 eV, or by 0.3 for an early metal's d and 0.7 for a metal's p."}, "notes": ["Our DFT code projects the states on free atoms' orbitals, made orthogonal by Löwdin's method, and our own script averages over energy, so counts and shares are approximate.", "A shell's centre is the mean energy of the middle 80% of its filled states, over all its element's atoms, and its marks are the means around their 10% and 90% points. Its count includes its share of the bonds, so a formally empty shell has one too.", "Energies are from the Fermi level, and states are counted down to −12 eV, or −17 for Ga 4s and Ga 4p. A shell may have gaps between its marks, so its centre is a mean and needn't be a level. Weight in a distant band can pull a mark far out, and the centre too.", "Densities of states are of both spins, and are converged to about 5%, except beside narrow peaks and in dips. Those at the Fermi level are averaged over about 0.1 eV, so beside a steep edge they take in its tail.", "These states are calculated without spin–orbit coupling, which would split Au 5d."], "caution": "Some of these results are doubtful; see the notes after them.", "structure": {"cell": {"a": 4.899, "c": 13.308}, "sites": [["Mg", "4e", 0, 0, 0.2468], ["Mg", "8g", 0, 0.5, 0.1123], ["Au", "2a", 0, 0, 0], ["Ga", "2b", 0, 0, 0.5]], "relaxed_in": "r²SCAN", "starting_structure": "a calculated one from the Alexandria database"}, "values": {"filled_shells": {"Au 5d": {"electrons_per_atom": 9.8, "centre_eV": -5.12, "lower_mark_eV": -5.6, "upper_mark_eV": -4.2}, "Ga 4s": {"electrons_per_atom": 1.8, "centre_eV": -6.21, "lower_mark_eV": -8.5, "upper_mark_eV": -1.9}, "Ga 4p": {"electrons_per_atom": 3.5, "centre_eV": -2.85, "lower_mark_eV": -5.9, "upper_mark_eV": -0.7}}, "states_at_the_fermi_level_per_eV_per_atom": 0.34, "mean_states_per_eV_per_atom_in_ranges_from_the_fermi_level": {"−1.5 to 0 eV": 0.32, "−0.3 to 0 eV": 0.36, "0 to 0.3 eV": 0.28, "0 to 1.5 eV": 0.35}, "shares_at_the_fermi_level_percent": {"Ga 4p": 16, "Ga 4s": 4, "Au 5d": 2, "the rest": 78}, "states_at_the_fermi_level_per_eV_per_atom_of_its_element": {"Au 5d": 0.046, "Ga 4s": 0.11, "Ga 4p": 0.44}}, "ground_state": {"method": "r²SCAN", "program": "our DFT code", "energy_above_hull_meV_per_atom": 98, "magnetic_order": "none"}, "notes_on_the_results": {"notes": ["Within 1.5 eV of the Fermi level the density of states, per eV and atom and averaged over about 0.1 eV, is highest (0.43) at +0.95 eV. Within 1.5 eV of the Fermi level it is lowest (0.22) at +0.25 eV.", "The rest of the states lies in shells that aren't named, such as most elements' outer s, or in no orbital, as between the atoms. At the Fermi level it is so large that the named shells are a poor description. Most metals' empty p shells aren't projected on, so their neighbours' counts and shares take in part of that weight."]}, "run_times": {"this_property": ["Our DFT code, r²SCAN single point with density of states (8 atoms, 8×8×8 k-mesh, 14×14×14 k-mesh for the density of states): 16 s on 16 vCPUs (Intel Xeon)."]}}